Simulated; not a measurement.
{"formula": "La2Si2O7", "space_group": "P-1", "property": "band gap", "method": {"name": "HSE06, without phonons or spin–orbit coupling, but for the values that name the coupling", "program": "dft"}, "notes": ["HSE06's band edges were sought on its k-mesh, at points where the ground state's bands lie at or near their edges, and where its own levels pointed to a narrower gap. So a place that symmetry doesn't fix is usually taken from those bands, and is only rough.", "Coordinates of k are in the reciprocal axes of the conventional cell."], "structure": {"cell": {"a": 6.821, "b": 6.875, "c": 12.517, "alpha": 82.84, "beta": 88.3, "gamma": 88.88}, "sites": [["La", "2i", 0.0809, 0.3337, 0.1558], ["La", "2i", 0.2377, 0.7152, 0.3518], ["La", "2i", 0.3226, 0.2631, 0.8615], ["La", "2i", 0.3693, 0.8672, 0.6394], ["Si", "2i", 0.1625, 0.8141, 0.0885], ["Si", "2i", 0.1634, 0.1942, 0.4118], ["Si", "2i", 0.2268, 0.3956, 0.6068], ["Si", "2i", 0.4301, 0.7844, 0.8962], ["O", "2i", 0.0037, 0.3266, 0.9517], ["O", "2i", 0.0183, 0.8663, 0.6546], ["O", "2i", 0.0608, 0.9815, 0.15], ["O", "2i", 0.0766, 0.4155, 0.7086], ["O", "2i", 0.0926, 0.2833, 0.5242], ["O", "2i", 0.2937, 0.6384, 0.8385], ["O", "2i", 0.2974, 0.3521, 0.3363], ["O", "2i", 0.2995, 0.9035, 0.9827], ["O", "2i", 0.3035, 0.5971, 0.5423], ["O", "2i", 0.3086, 0.6699, 0.1656], ["O", "2i", 0.3072, 0.0053, 0.447], ["O", "2i", 0.3804, 0.3151, 0.045], ["O", "2i", 0.4026, 0.2505, 0.6531], ["O", "2i", 0.4885, 0.9622, 0.804]], "relaxed_in": "r²SCAN", "starting_structure": "a measured one from the Crystallography Open Database"}, "values": {"band_gap_eV": 6.84, "gap_type": "indirect, but nearly direct", "valence_top_at": "near k = (0.09, 0.18, −0.38)", "conduction_bottom_at": "Γ", "least_direct_gap_eV": 6.86, "least_direct_gap_at": "Γ", "band_gap_with_spin_orbit_eV": 6.82}, "ground_state": {"method": "r²SCAN", "program": "dft", "energy_above_hull_meV_per_atom": 0, "band_gap_eV": 5.37, "magnetic_order": "none"}, "notes_on_the_results": {"notes": ["At their nearest, the two edges' k-points lie 0.28 Å⁻¹ apart.", "The gap with spin–orbit coupling is HSE06's, less the 0.02 eV that the coupling takes from the gap in r²SCAN on this structure."], "on_the_method": {"known_error": "In our tests on 19 crystals other than halides to which it gave over 6 eV, HSE06 missed the measured gap, mostly an edge of absorption, by 0.65 eV on average, and was usually too narrow."}}, "run_times": {"this_property": ["HSE06 single point with band energies (44 atoms, 12 k-points, bands at 4 k-points): 7.3 min on 16 vCPUs (AMD EPYC).", "r²SCAN+SOC single point with band energies (44 atoms, 16 k-points, with a search for the band edges): 63 min on 16 vCPUs (AMD EPYC).", "Together these used 19 vCPU-hours.", "Of these, the runs added for a study of the band edges with spin–orbit coupling used 17 vCPU-hours."]}}